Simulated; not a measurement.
{"property": "formation energy and charge levels of a defect in a 2D semiconductor or insulator", "host": "monolayer MoS₂ (2H)", "formula": "MoS2", "defect": "Pt on a site of S", "symbol": "Pt_S", "series": ["Atoms on a site of S, in monolayer MoS₂, with what is put in changing", "Monolayers with Pt on the site of an anion, with the host changing"], "method": "Plane-wave PAW DFT in our DFT code, on a free-standing monolayer that repeats only in its plane, with no symmetry and no vibrations. r²SCAN+rVV10 made 58 rough relaxations in a cell of 48 sites at one k-point, from different sites, remade bonds, random moves and net spins, and from the lowest neutral shapes among 120 relaxations in the learned potential PET-MAD and in another. r²SCAN+rVV10 relaxed the lowest few at each charge in the main cell of 108 sites at Γ, and HSE06, which has no dispersion here, relaxed the lowest few of those, and each charge's shape at the next. r²SCAN+rVV10 also tried HSE06's lowest. rev-vdW-DF2 relaxed only r²SCAN+rVV10's lowest, or failing that HSE06's. Each of these three functionals has its own lattice, which is held. Forces were brought under 0.025 eV/Å. The charges from −2 to +2 were tried. The screened hybrid is a single point on HSE06's structure. It is r²SCAN with a share of exact exchange that follows the sheet's calculated screening, from 6% at short range to 100% at long range. Spin–orbit coupling is only in the values that name it, which are single points with any moment along the normal. Each listed charge's lowest state in the main cell was tested by our DFT code's search for lower electronic states. A charged cell is corrected to a lone defect by our own form of the dielectric-slab correction (after Komsa and others, Phys. Rev. X 4, 031044), with r²SCAN+rVV10's static polarisabilities and the far atoms' potentials.", "lab_check_and_known_error": "This kind missed its lab check for levels, sites and ionisation energies, and passed it for the type of doping. The levels were measured by tunnelling in Mo and W dichalcogenides on substrates, while these sheets are free, and are themselves uncertain by 0.1 to 0.35 eV. With spin–orbit shifts added, HSE06's one-electron levels missed 21 measured depths by 0.30 eV on average (14% of the gap, against a mark of 10%), mostly by being shallower, and ordered 87% of clearly different pairs rightly. Its charge transition levels missed 12 by 0.29 eV (15%), the screened hybrid's by 0.27 (14%), and both ordered only 55% rightly. HSE06 had the measured type of doping in 24 of 26 cases, and the site, shape or spin in 10 of 14, some of them measured on thicker crystals, and two hosts' ionisation energies missed by 3% on average. Before doubtful measurements were set aside those were 25 of 29, 10 of 15 and, for three hosts, 6%. No formation energy was checked against a measurement. In r²SCAN+rVV10, and mostly in Mo and W dichalcogenides, a cell about twice as large moved formation energies and levels by 0.02 eV on average (under 1% of the mean energy or gap), though a shallow carrier's can move by 0.2. In that functional VASP repeated 49 formation energies to 0.02 eV on average (0.7% of their mean size), and 99 levels to under 0.01 eV (0.3% of the gap). In 59 cases from across this kind, a search with three times the starts found an HSE06 state that was over 0.1 eV lower (4% of a typical gap) at 10 of 195 charges, by up to 0.85 eV, though at none in a Mo or W dichalcogenide.", "definitions": "A defect counts as named while its guests stay near their sites and no other atom leaves its own by most of a bond. Other defects of the same atoms, such as swaps, weren't searched in full. Charge transition levels are thermodynamic, between the lowest shapes and spins found at each charge, and include the weakly screened energy of charging a sheet in vacuum. Of the band gaps, only the screened hybrid's and G₀W₀'s have that energy too, so a level just beyond another method's edge (a negative depth) can be inside a free sheet's gap. The screened hybrid's depths can be a few tenths of an eV too large, as its gap is mostly wider than G₀W₀'s and lacks spin–orbit coupling. A substrate or a dielectric would narrow the gap, and make donors and acceptors shallower. A carrier spreads over the cell if its mean weight on the outer half of the atoms is over 60% of that on all. A charge that is only such a carrier isn't counted, and a method that doesn't hold a charge has no value for its levels. A defect that is positive at mid-gap acts as a donor, and one that is negative as an acceptor, while a neutral one may still be a deep trap. There two charges are given where a level lies within 0.1 eV, and a neutral defect's spread carrier counts as given up. The screening length is 2π times the in-plane polarisability. One-electron levels are Kohn–Sham eigenvalues above that method's valence band, aligned by the far atoms with no charge correction. They're among the ten bands on either side of the last filled one, less those that spread over the cell. Without spin or spin–orbit coupling each holds two electrons. HSE06's solid reservoirs have r²SCAN+rVV10's cells, which are scaled to its own minimum unless they hold layers, chains or molecules. In a limit that is rich in one of the host's elements, the monolayer sets the other's, and no further compound is considered. A method in which the monolayer is unstable against its elements has no such limits. Heights count from the bent sheet, and nearest atoms are in Å from the defect's middle, with z along the normal. Moments are Hirshfeld's. A small v is a vacancy.", "notes": ["HSE06 suits metals poorly, so its formation energies that rest on metallic Pt are less sure, though the levels don't rest on that. In HSE06, r²SCAN+rVV10 and rev-vdW-DF2 that metal has a cohesion of about 4.9, 6.1 and 5.9 eV an atom.", "At the charge +2, HSE06 didn't hold a further hole at the defect.", "In HSE06 the level to the charge -2 lies well inside the conduction band, and isn't listed.", "In the screened hybrid the charge +1 is stable over less than 0.15 eV, which is within the method's error."], "host_values": {"lattice_constants_Å": {"HSE06": [3.15], "r²SCAN+rVV10": [3.172], "rev-vdW-DF2": [3.17]}, "bonds_in_HSE06_Å": {"Mo–S": [2.39]}, "band_gap_eV": {"HSE06": 2.22, "screened hybrid": 2.75, "r²SCAN+rVV10": 1.77, "rev-vdW-DF2": 1.73, "r²SCAN+rVV10 with spin–orbit coupling": 1.73, "G₀W₀ from r²SCAN, on HSE06's structure": 2.49}, "valence_band_from_the_vacuum_eV": {"HSE06": -6.38, "screened hybrid": -6.66, "r²SCAN+rVV10": -6.16, "rev-vdW-DF2": -6.16, "r²SCAN+rVV10 with spin–orbit coupling": -6.12}, "static_screening_length_in_r²SCAN+rVV10_Å": 42.2, "formation_energy_eV_per_formula_unit": {"HSE06": -2.92, "r²SCAN+rVV10": -2.78, "rev-vdW-DF2": -2.68}}, "formation_energy_when_neutral_eV": {"from fcc Pt and α-S": {"HSE06": 2.9, "r²SCAN+rVV10": 3.28, "rev-vdW-DF2": 3.06}, "on the two limits": "They are lower bounds, since a guest's own compounds with the host's elements may form first, which can raise them by several eV.", "Mo-rich, with Pt from fcc Pt": {"HSE06": 1.44, "r²SCAN+rVV10": 1.89, "rev-vdW-DF2": 1.72}, "S-rich, with Pt from fcc Pt": {"HSE06": 2.9, "r²SCAN+rVV10": 3.28, "rev-vdW-DF2": 3.06}}, "charge_with_the_Fermi_level_at_mid_gap": {"HSE06": "0", "screened hybrid": "0", "r²SCAN+rVV10": "0", "rev-vdW-DF2": "0"}, "charges_stable_within_the_gap": {"HSE06": [0], "screened hybrid": [1, 0, -1]}, "charge_transition_levels": [{"transition": "(+1/0)", "from_the_vacuum_eV": {"HSE06": -6.63, "screened hybrid": -6.58}, "above_the_valence_band_eV": {"HSE06": -0.25, "screened hybrid": 0.08}, "below_the_conduction_band_eV": {"HSE06": 2.48, "screened hybrid": 2.68}}, {"transition": "(0/-1)", "from_the_vacuum_eV": {"HSE06": -4.15, "screened hybrid": -4.15, "r²SCAN+rVV10": -4.22, "rev-vdW-DF2": -4.26, "r²SCAN+rVV10 with spin–orbit coupling": -4.24}, "above_the_valence_band_eV": {"HSE06": 2.23, "screened hybrid": 2.51, "r²SCAN+rVV10": 1.94, "rev-vdW-DF2": 1.9, "r²SCAN+rVV10 with spin–orbit coupling": 1.89}, "below_the_conduction_band_eV": {"HSE06": -0.01, "screened hybrid": 0.24, "r²SCAN+rVV10": -0.17, "rev-vdW-DF2": -0.17, "r²SCAN+rVV10 with spin–orbit coupling": -0.16}}], "agreement_of_the_methods": "HSE06, r²SCAN+rVV10 and rev-vdW-DF2 agree on the sign of the formation energy from the elements, and span 0.38 eV, or 12% of the largest. HSE06, screened hybrid, r²SCAN+rVV10 and rev-vdW-DF2 agree on its charge at mid-gap. From the vacuum, the 2 functionals' (+1/0) levels span 0.05 eV, or 2% of HSE06's gap. From the vacuum, the 4 functionals' (0/-1) levels span 0.11 eV, or 5% of HSE06's gap.", "states": [{"charge": 1, "method": "HSE06", "net_spin_μB": 1, "structure": "One Pt lies 0.26 Å outwards and 0.07 Å sideways from a site of S, with 3 Mo at 2.58 (×2) and 2.64 Å.", "largest_moments_μB": ["Mo 0.23", "Mo 0.23", "Mo 0.21", "Pt 0.13"], "Bader_charges_e": ["Pt -0.36"], "one_electron_levels_in_the_gap_eV": {"HSE06": ["1.73: up, empty, 61% on Mo, 24% on S, 15% on Pt", "1.91: up, empty, 62% on Mo, 25% on S, 13% on Pt", "0.33: down, empty, 61% on Mo, 28% on S, 12% on Pt", "1.88: down, empty, 59% on Mo, 24% on S, 16% on Pt", "1.95: down, empty, 63% on Mo, 24% on S, 13% on Pt"]}, "charge_correction_eV": 0.79, "nearest_atoms": ["Pt 0.00 0.00 1.80", "Mo 0.00 -1.91 -0.03", "Mo -1.63 0.83 -0.03", "Mo 1.63 0.83 -0.03", "S 0.00 -0.07 -1.53", "S -1.56 2.64 1.52", "S 1.56 2.64 1.52", "S -1.56 -2.77 1.53", "S 1.56 -2.77 1.53", "S 3.15 -0.08 1.53", "S -3.15 -0.08 1.53"]}, {"charge": 0, "method": "HSE06", "net_spin_μB": 0, "structure": "One Pt lies 0.30 Å outwards from a site of S, with 3 Mo at 2.62 Å.", "Bader_charges_e": ["Pt -0.39"], "one_electron_levels_in_the_gap_eV": {"HSE06": ["2.08 (×2): empty, 65% on Mo, 23% on S, 12% on Pt"], "r²SCAN+rVV10 with spin–orbit coupling": ["0.06 (×2): filled", "1.51 (×2): empty", "1.60 (×2): empty"]}, "nearest_atoms": ["Pt 0.00 0.00 1.83", "Mo 0.00 -1.83 -0.04", "Mo -1.59 0.92 -0.04", "Mo 1.59 0.92 -0.04", "S 0.00 0.00 -1.55", "S 1.56 -2.70 1.52", "S 1.56 2.70 1.52", "S -3.12 0.00 1.52", "S -1.56 -2.70 1.52", "S -1.56 2.70 1.52", "S 3.12 0.00 1.52"]}, {"charge": -1, "method": "HSE06", "net_spin_μB": 1, "structure": "One Pt lies 0.27 Å outwards from a site of S, with 3 Mo at 2.59 and 2.63 (×2) Å.", "largest_moments_μB": ["Mo 0.34", "Mo 0.33", "Pt 0.18", "Mo -0.10"], "Bader_charges_e": ["Pt -0.44"], "one_electron_levels_in_the_gap_eV": {"HSE06": ["0.08: up, filled, 61% on Mo, 28% on S, 11% on Pt", "0.14: up, filled, 57% on Mo, 27% on S, 16% on Pt", "1.59: up, filled, 59% on Mo, 24% on S, 17% on Pt", "0.12 (×2): down, filled, 64% on Mo, 25% on S, 12% on Pt", "0.26: down, filled, 58% on Mo, 28% on S, 14% on Pt"], "r²SCAN+rVV10 with spin–orbit coupling": ["0.13 (×2): filled", "0.17: filled", "0.33 (×2): filled", "1.51: filled", "1.68: empty"]}, "charge_correction_eV": 0.73, "nearest_atoms": ["Pt 0.00 0.00 1.80", "Mo 0.00 -1.84 -0.03", "Mo 1.64 0.90 -0.06", "Mo -1.65 0.90 -0.06", "S 0.00 0.01 -1.54", "S -1.57 -2.69 1.53", "S 1.56 -2.70 1.53", "S -1.57 2.68 1.51", "S 1.56 2.68 1.51", "S -3.14 -0.01 1.53", "S 3.14 -0.02 1.53"]}], "run_times": ["r²SCAN+rVV10 single point in our DFT code (48 atoms): 16 s on 4 vCPUs (AMD EPYC).", "r²SCAN+rVV10 rough relaxations of the search, up to eight in turn, in our DFT code, 13 runs (48 atoms): 52 to 908 s each on 4 vCPUs (AMD EPYC, Intel Xeon).", "relaxations with a learned potential, and not DFT (48 atoms): 6 s on one shared H100.", "relaxations with the learned potential PET-MAD, and not DFT (48 atoms): 51 s on 16 vCPUs (Intel Xeon).", "r²SCAN+rVV10 single point in our DFT code, 5 runs (108 atoms): 28 to 88 s each on 16 vCPUs (AMD EPYC).", "r²SCAN+rVV10 relaxation in our DFT code, 6 runs (108 atoms): 50 to 246 s each on 16 vCPUs (AMD EPYC, Intel Xeon).", "HSE06 single point in our DFT code (108 atoms): 13 s on one H200.", "HSE06 relaxation in our DFT code, 3 runs (108 atoms): 10 to 31 s each on one H200.", "HSE06 relaxation in our DFT code, 3 runs (108 atoms): 160 to 382 s each on 16 vCPUs (Intel Xeon).", "HSE06 search for a lower electronic state in our DFT code, 3 runs (108 atoms): 32 to 35 s each on one H200.", "screened hybrid single point in our DFT code (108 atoms): 24 s on one H200.", "screened hybrid single point with a search for a lower electronic state in our DFT code, 2 runs (108 atoms): 119 to 154 s each on one H200.", "rev-vdW-DF2 single point in our DFT code (108 atoms): 21 s on 16 vCPUs (AMD EPYC).", "rev-vdW-DF2 relaxation with a search for a lower electronic state in our DFT code, 4 runs (108 atoms): 69 to 194 s each on 16 vCPUs (AMD EPYC).", "r²SCAN+rVV10 search for a lower electronic state in our DFT code, 4 runs (108 atoms): 292 to 1,456 s each on 16 vCPUs (AMD EPYC, Intel Xeon).", "screened hybrid single point with a search for a lower electronic state in our DFT code (108 atoms): 50 s on one H100.", "r²SCAN+rVV10 spin–orbit single point in our DFT code (108 atoms): 11 s on one H200.", "r²SCAN+rVV10 spin–orbit single point with a search for a lower electronic state in our DFT code, 2 runs (108 atoms): 24 to 44 s each on one H200.", "HSE06 search for a lower electronic state in our DFT code, 2 runs (108 atoms): 43 to 112 s each on one H100.", "screened hybrid single point with a search for a lower electronic state in our DFT code (108 atoms): 6,468 s on 32 vCPUs (Intel Xeon).", "r²SCAN+rVV10 spin–orbit single point with a search for a lower electronic state in our DFT code (108 atoms): 711 s on 32 vCPUs (Intel Xeon)."]}